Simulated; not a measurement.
{"formula": "CaH2", "space_group": "Pnma", "property": "point defect", "of": {"defect": "Gd on Ca's site"}, "method": {"name": "r²SCAN supercell at one k-point, searched from several starting structures in PBEsol, relaxed in VASP, given its energies by single points in our DFT code, corrected for its size, and set against HSE06's band edges, with the 4f electrons of Gd held in the core, as many as Gd³⁺ has, but only in VASP", "program": "VASP 6.6.1 for the supercells' structures, with our DFT code for their energies, our DFT code for the band edges and the permittivity, and pydefect 0.10.1 for the correction", "known_error": "This sort of defect wasn't checked systematically, but donors' levels deeper than 0.1 eV were 0.4 eV from measured ones on average, and anion vacancies' 0.6 eV; any level at which the 4f shell of Gd gains or loses an electron is missing, and so is any charge that needs one; formation energies were 0.5 eV off for Schottky and Frenkel pairs, nearly all in halides, and a like calculation of neutral oxygen vacancies was 0.8 eV off. All those tests but the oxygen vacancies' had VASP's energies for the supercells, and not our DFT code's. The cells weren't relaxed again in our DFT code, which would usually change the energies only slightly."}, "notes": ["Charges from +1 to −1 were calculated, in a supercell of 72 atoms whose images lie 9.6 Å apart. There, at one mean-value k-point, away from Γ, VASP relaxed ten defect structures with PBEsol, and then, with r²SCAN, the best at each charge that the defect held. A relaxation stops, often at its first step in the second functional, once it is predicted to gain under 4 meV more in the first or 8 meV in the second, and that gain is counted. One that runs out of steps may have up to 50 meV left. The size correction (after Kumagai and Oba) uses a static permittivity of 10.5 to 11.1 by axis.", "The remaining notes are on the crystal's structure and ground state.", "The gap in r²SCAN is typically 20 to 30% too narrow, by our tests."], "caution": "Some of these results are doubtful; see the notes after them.", "structure": {"cell": {"a": 5.888, "b": 3.555, "c": 6.759}, "sites": [["Ca", "4c", 0.2392, 0.25, 0.1111], ["H", "4c", 0.3557, 0.25, 0.4278], ["H", "4c", 0.4737, 0.25, 0.8238]], "relaxed_in": "r²SCAN", "starting_structure": "a measured one from the Crystallography Open Database"}, "values": {"host_band_gap_eV": 4.05, "stable_charges": [1, 0], "further_charges_may_be_stable": true, "transition_levels": [{"charges": "+1/0", "above_valence_band_eV": 3.75, "below_conduction_band_eV": 0.31}], "formation_energy_with_fermi_level_at_valence_band_top_eV": {"+1": -2.6, "0": 1.15}, "formation_energy_with_fermi_level_in_mid_gap_eV": -0.57, "growth_for_these_energies": {"favours_the_defect": "most", "chemical_potentials_from_elements_at_0_K_eV": {"Gd": -0.21, "Ca": 0.0}, "in_equilibrium_with": ["solid GdH₂ from the Materials Project"]}, "unpaired_electrons_outside_4f_shells": {"+1": 0, "0": 1}}, "ground_state": {"method": "r²SCAN", "program": "our DFT code", "energy_above_hull_meV_per_atom": 0, "magnetic_order": "none"}, "notes_on_the_results": {"notes": ["Aligned by the mean electrostatic potential, HSE06's valence-band top lies 0.34 eV below r²SCAN's, and its conduction-band bottom 0.21 eV above r²SCAN's, whose gap is 3.50 eV with the supercell's settings. Unless it is said below, a deep level stays put while those edges move, so its depth changes by that edge's shift.", "The formation energies and levels are from single points in our DFT code with r²SCAN, at the same k-point, on the structures that VASP relaxed: the perfect cell's and the defect's at charges of +1, 0 and −1. The elements' energies are our DFT code's too, as the chemical potentials are. The structures, the spins, the orbitals that decide which states count and the relaxation that follows a capture are VASP's. So are r²SCAN's own gap and band edges above. In our DFT code, Gd's seven 4f electrons are in the valence, with their spins parallel to any others.", "At a charge of 0 the electron has a wide orbital made of the band's own states, so that electron's energy is counted from the conduction-band bottom, and moves with it from r²SCAN to HSE06.", "At a charge of +1, it has 9 H at 2.16 to 2.39 Å, where Ca had 9 H at 2.24 to 2.61 Å. At a charge of 0, with one unpaired electron, it has 9 H at 2.18 to 2.42 Å, where Ca had 9 H at 2.24 to 2.61 Å.", "The following capture's numbers are only for information, and aren't settled, since a carrier has a wide orbital, which so small a cell confines. At a charge of 0 the defect can capture a hole from the valence-band top, which frees 3.75 eV. The atoms then move, by 0.6 amu^½ Å in mass-weighted distance, and give 0.26 eV to phonons, so the emission peaks at 3.48 eV. Of that relaxation, 0.23 eV is the correction for the cell's size, mostly for the ions' polarisation beyond it. The motion and its forces are only those within the cell. They relax too little within the cell for the phonons' energy to be told from noise, but by a classical estimate the band is 0.27 eV wide at half its height at 300 K. As it came, that energy is 61 meV, for a Huang–Rhys factor of 4.3, which is only for information. The two states' parabolas cross 11.5 eV up, which is the classical barrier to capture without light. Any error in HSE06's gap passes into these energies.", "In VASP the 4f electrons of Gd are held in the core, so any band edge, level or trapping that they would bring is left out. At a charge of −1 the extra electrons spread widely from each of the search's usual starting structures that settled in PBEsol, whose conduction band lies too low. So four distorted starting structures were relaxed again at a k-point where that band lies 0.34 eV higher. None gave a settled structure with those electrons localised in the gap. A DX centre isn't ruled out.", "With the Fermi level at the valence-band top, the formation energy is 5.27 eV at a charge of −1. By these runs that charge is never stable, and in a larger cell the defect may not keep it.", "H₂ is taken as no richer than at 1000 K and 1 bar, and all else is at 0 K. With the Fermi level less than 2.60 eV above the valence-band top its energy is below zero, so it would form until it had pushed the Fermi level back.", "Only the nearest neighbours are listed, so longer bonds may be left out. HSE06 often makes so wide a gap too narrow, by a few tenths of an eV or, in the widest, by over 2 eV, so levels may lie further from one edge or both than is given, and one just inside the true gap may be missed. The edges' error also passes into the formation energies of charged states, and of those with a shallow or localised carrier.", "The remaining notes are on the crystal's structure and ground state.", "Only estimates put some other structures of this formula higher, so one may still be lower. They rest partly on a stored DFT result in VASP's r²SCAN, shifted by a fit to the scale of our DFT code's r²SCAN, and partly on a structure that a learned potential relaxed, and DFT didn't."]}, "run_times": {"this_property": ["Our DFT code, r²SCAN single point (12 atoms, 60 k-points): 5 s on 4 vCPUs (AMD EPYC).", "Our DFT code, HSE06 single point with band energies (12 atoms, 54 k-points, bands at 5 k-points): 27 s on 16 vCPUs (AMD EPYC).", "Our DFT code, r²SCAN single point with band energies (12 atoms, 160 k-points, bands at 4 k-points): 8 s on 4 vCPUs (AMD EPYC).", "Our DFT code, r²SCAN DFPT Γ-point phonons, permittivity and Born charges with their ground state (12 atoms, 60 k-points, further k-points of its own for the field's response): 12 s on 16 vCPUs (AMD EPYC).", "pydefect, finite-size charge corrections, 12 runs: 2 to 4 s each on 4 vCPUs (AMD EPYC), summing to 34 s.", "Our DFT code, r²SCAN single point, 4 runs (72 atoms, 1 k-point): from 38 s to 1.8 min (spin-polarised, charged cell) on 4 vCPUs (Intel Xeon), summing to 5.3 min.", "Its runs, timed or not, include those on the perfect crystal, and any on an element, but not those behind its hull of competing phases."]}}